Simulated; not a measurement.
{"series": "Groups on a site of S, in monolayer WS₂ under 2% biaxial compression", "what_changes": "what is put in", "about": "These values are gathered from the members' own records, and the series may have further members that aren't given here. A pair of members is compared in the methods that have both. The methods disagree on it if two put it in opposite orders, each by more than any stated margin, and it's otherwise too close to tell if one is within that margin. Signs are counted likewise. A percentage is null where the mean size is within the margin. Agreement between methods doesn't show that they're right.", "quantities": [{"quantity": "the neutral defect's formation energy, with every element from its own phase, in eV", "methods_and_checks": ["Plane-wave DFT, of single defects or pairs in free-standing monolayers, in cells of 72 to 252 sites at Γ, with no spin–orbit coupling. Each charge's lowest shape and spin was searched for, and charged cells are corrected to a lone defect. HSE06, r²SCAN+rVV10 and rev-vdW-DF2 are relaxed on their own lattices. The screened hybrid, whose exact exchange follows the sheet's screening, is a single point on HSE06's structure. X_Y is X on a site of Y, v a vacancy, ad an adatom and i an interstitial. The levels missed their lab check, by about 15% of the gap against 12 that were measured on substrates, and ordered those no better than chance. HSE06's type of doping was right in 24 of 26 cases. No formation energy was checked against a measurement."], "members": [{"member": "CH_S", "note": "The defect overlaps its images, so this value depends on the cell's size. In r²SCAN+rVV10 it moves by +0.15 eV from Γ to the zone's boundary. In r²SCAN+rVV10 and rev-vdW-DF2 a carrier spreads over the cell, unlike in HSE06.", "HSE06": 2.57, "r²SCAN+rVV10": 2.4, "rev-vdW-DF2": 2.33}, {"member": "NH_S", "HSE06": -0.07, "r²SCAN+rVV10": -0.28, "rev-vdW-DF2": -0.19}], "agreement": {"margin": 0.1, "all methods": {"on_each_member's_sign": {"agree": 1, "disagree": 0, "too_close_to_tell": 1}, "on_each_pair's_order": {"agree": 1, "disagree": 0}}, "r²SCAN+rVV10 against HSE06": {"on_each_member's_sign": {"agree": 1, "disagree": 0, "too_close_to_tell": 1}, "on_each_pair's_order": {"agree": 1, "disagree": 0}, "mean_difference": -0.19, "mean_absolute_difference_as_percent_of_the_mean_size": 14.4, "mean_absolute_difference_in_changes_between_members_as_percent_of_their_mean_size": 1.5}, "rev-vdW-DF2 against HSE06": {"on_each_member's_sign": {"agree": 1, "disagree": 0, "too_close_to_tell": 1}, "on_each_pair's_order": {"agree": 1, "disagree": 0}, "mean_difference": -0.18, "mean_absolute_difference_as_percent_of_the_mean_size": 13.6, "mean_absolute_difference_in_changes_between_members_as_percent_of_their_mean_size": 4.5}}}]}